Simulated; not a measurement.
{"formula": "ZnAl2SeS3", "space_group": "P1", "property": "surface energy and band edges", "of": {"face": "(1 0 0)", "terminations": ["Se, with Al at 0.59 Å beneath it as cut", "S, with Zn at 0.64 Å, S at 1.24 Å and Al at 1.77 Å beneath it as cut"]}, "method": {"name": "r²SCAN on a slab", "program": "dft"}, "notes": ["The cut breaks 3.2 Al–S (2.27 Å) and 3.2 Zn–Se (2.45 Å) bonds per nm², for the two new faces together.", "The slab's two sides differ, so its energy and stress are their means, and any pair of numbers is in the order of the terminations.", "The slab is bare and stoichiometric. A learned potential (PET-OMat) chose its cut.", "The remaining notes are on the crystal's structure and ground state.", "The gap in r²SCAN is typically 20 to 30% too narrow, by our tests."], "caution": "Some of these results are doubtful; see the notes after them.", "structure": {"cell": {"a": 5.372, "b": 5.39, "c": 6.426, "alpha": 113.88, "beta": 114.01, "gamma": 90.69}, "sites": [["Zn", "1a", 0, 0, 0], ["Al", "1a", 0.5086, 0.491, 0.0001], ["Al", "1a", 0.7641, 0.2562, 0.5094], ["Se", "1a", 0.3849, 0.8654, 0.2738], ["S", "1a", 0.1333, 0.1308, 0.7469], ["S", "1a", 0.6261, 0.6108, 0.747], ["S", "1a", 0.875, 0.3784, 0.2555]], "relaxed_in": "r²SCAN", "starting_structure": "a calculated one from the Open Quantum Materials Database", "slab": {"atoms": 35, "thickness_A": 24.0, "surface_cell": {"a": 5.39, "b": 6.43, "gamma": 113.9}}}, "values": {"mean_surface_energy_J_per_m2": null, "ionisation_energy_eV": null, "electron_affinity_eV": null}, "ground_state": {"method": "r²SCAN", "program": "dft", "energy_above_hull_meV_per_atom": 8, "magnetic_order": "none"}, "notes_on_the_results": {"notes": ["As cut, the slab has an electric field inside, from a polar cut or from charge that passes between its sides, and it wasn't relaxed. Another termination of this face needn't have one. Such a field tilts a slab's levels, and makes its energy depend on its thickness. So its figures are unreliable, and none is given as a value."], "on_the_method": {"known_error": "None applies, since it gives no value."}}, "run_times": {"this_property": ["The learned potential PET-OMat, first guess at the structure, which DFT may not use (7 atoms): 7 s on 4 vCPUs (AMD EPYC).", "The learned potential PET-OMat, screening and relaxations of candidate slabs, 6 runs (at most 128 atoms): from 50 s (1 face) to 3.7 min (14 faces) on 16 vCPUs, summing to 8.5 min.", "r²SCAN single point, 25 runs: from 8 s (42 atoms, 6 k-points, cell with vacuum) to 4.2 min (56 atoms, 66 k-points, cell with vacuum) on 16 vCPUs, summing to 24 min.", "r²SCAN single point, 7 runs: from 14 s (7 atoms, 96 k-points) to 28 s (14 atoms, 56 k-points) on 4 vCPUs (Intel Xeon), summing to 2.4 min.", "r²SCAN relaxation in a fixed cell, 4 runs (6 k-points, cell with vacuum): from 37 s (42 atoms, 7 steps) to 2.1 min (84 atoms, 8 steps) on 16 vCPUs (Intel Xeon), summing to 4.8 min.", "r²SCAN single point with band energies, 2 runs (8 k-points, cell with vacuum): 69 s (84 atoms, bands at 17 k-points) and 1.7 min (56 atoms, bands at 22 k-points) on 16 vCPUs.", "r²SCAN single point with band energies, 2 runs (7 atoms, bands at 1 k-point): 8 s (45 k-points) and 11 s (4×4×4 k-mesh) on 4 vCPUs (Intel Xeon).", "HSE06 single point with band energies (7 atoms, 45 k-points, bands at 3 k-points): 14 s on 16 vCPUs (Intel Xeon).", "HSE06 single point, 2 runs (cell with vacuum): 56 s (56 atoms, 2 k-points) and 2.8 min (42 atoms, 6 k-points) on 16 vCPUs (Intel Xeon).", "Together these used 12 vCPU-hours.", "These runs were for 7 cuts of its faces together."]}}